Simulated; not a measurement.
{"title": "an adsorbed ReF₂ taking F from the terrace, and leaving as ReF₃, on Re(0001) with 1 F on the cell's terrace", "sort": "a metal adatom's uptake of a ligand, and its desorption", "process": "chemical etching, by neutral molecules or atoms in a vacuum, with no ions, light or solvent", "equation": "*ReF₂ + *F → ReF₃(g)", "notation": "A star marks an atom or group that is bound to the metal, and (g) one molecule in the gas. The adatom is written with every ligand that touches it, whether or not that also touches the terrace.", "surface": "Re(0001), with one Re adatom as *ReF₂, and 1 further F on the terrace in each cell (1.0 per nm²). A learned potential relaxed 240 arrangements, and DFT 3 of the lowest that have just those ligands on the adatom, a further F near it and a whole terrace. The lowest that kept those ligands and the terrace in DFT began the search for paths. But the energies count from a form that r²SCAN+rVV10 puts about 0.15 eV lower. It came from a later check, which compared the minima that DFT had already met with any new ones that a learned potential proposed and DFT relaxed, with the further F at any distance. Another may be lower still.", "series": [{"series": "A metal's adatom takes a ligand from the terrace and desorbs (the element that it takes: F; the atoms of that element that it already has: 2; its other ligands, which are O atoms: 0; the atoms of that element on the cell's terrace: 1)", "what_changes": "the metal and its face", "here": "Re on Re(0001)"}, {"series": "A metal's adatom takes a ligand from the terrace and desorbs (the metal and its face: Re on Re(0001); the atoms of that element that it already has: 2; its other ligands, which are O atoms: 0; the atoms of that element on the cell's terrace: 1)", "what_changes": "the element that it takes", "here": "F"}, {"series": "A metal's adatom takes a ligand from the terrace and desorbs (the metal and its face: Re on Re(0001); the element that it takes: F; its other ligands, which are O atoms: 0; the atoms of that element on the cell's terrace: 1)", "what_changes": "the atoms of that element that it already has", "here": 2}, {"series": "A metal's adatom takes a ligand from the terrace and desorbs (the metal and its face: Re on Re(0001); the element that it takes: F; the atoms of that element that it already has: 2; its other ligands, which are O atoms: 0)", "what_changes": "the atoms of that element on the cell's terrace", "here": 1}], "method": {"slab": "The slab was cut from the bulk crystal, with 4 atomic layers. The lowest 2 are held at the bulk's places. For this record DFT relaxed all but the 32 held atoms of the slab's 68 (Re₆₅F₃), in a periodic cell of 11.01 by 11.01 Å at 120° (1.05 nm²) that is 22.5 Å high.", "dft": "Plane-wave PAW DFT, with a cutoff of 570 eV (around which the plane waves fade out), a 3×3 mesh of k-points centred on Γ, Gaussian smearing of 0.2 eV and a dipole correction. Each gas is one molecule in a box, at the same cutoff. Structures were converged on r²SCAN+rVV10's own forces, to 0.03 eV/Å unless a doubt says otherwise, by our optimiser, in which a learned potential only chooses the next point. Each energy is then a single point with a search for lower electronic states, magnetic ones included. The values in rev-vdW-DF2 and RPBE are such single points on r²SCAN+rVV10's structures, and not those methods' own minima or saddles. RPBE has no dispersion term, so can put a state that dispersion binds, as it does a large adsorbed molecule, far too high.", "search": "Paths were searched with the potential PET-MAD (PET-MAD-S 1.6, learned from r²SCAN without spin), with D3(BJ) added. From 2 choices of reacting atoms it relaxed 96 poses with the bonds half made, tried to climb from 4 of them to saddles, and drove the bonds from 10 other starts, and found 12 paths, repeats included. The choices were of these sorts: with F pulled along the terrace; with F pulled off the terrace. 3 of the lowest paths were then tried in DFT. The record gives the lowest, preferring those without side reactions. Each saddle has a negative curvature in DFT, and was followed down on both sides. A lower path, or another reaction altogether, may exist. Beside those counts, a second search from 22 new starts, with another learned potential, offered DFT one further path. The path leaves out a move of over 1 Å on the terrace. So a learned potential tried 268 hops, turns and uptakes, in search of a whole route, with any minima that the terrace's symmetry or an exchange of like atoms relates taken as one. DFT sized 2 routes, by a few steps of relaxation at new minima, and across the proposed modes of new saddles.", "zero_point_terms": "They are harmonic, from the vibrations of 9 atoms at and around the reacting bonds, with all the others held.", "warnings": "The optimiser's points go through the program's interface for dynamics, which can warn of a trajectory's energy whenever the search jumps to an unrelated structure. A real change of electronic state at a given structure shows against its single point, and is then listed as a doubt."}, "known_errors": ["This sort of step hasn't been checked against measurements. In a related check of 14 measured bonds of H, O, Cl and I atoms to metals, r²SCAN+rVV10 overbound by a mean 12% (28% in the four with a halogen), where RPBE erred by 5%.", "In 25 such steps whose site and path were searched again, from other seeds and harder, the barrier moved by a mean 0.09 eV (16%). It fell by 0.1 to 0.2 eV in four, and rose by 0.1 to 0.5 eV in six. ", "Energies are electronic ones, extrapolated to no smearing, with no zero-point, thermal or entropy terms and no spin–orbit coupling. They hold for this slab and coverage, and the slab's size wasn't varied for this case.", "The adatom stands for one that a step edge, an ion or earlier etching has supplied, and the cost of making it isn't included. Real metals often etch through a thicker reacted layer, or as dimers and trimers, which weren't calculated."], "doubts": ["The leaving molecule has an open shell, for which semilocal DFT without spin–orbit coupling is less sure. That bears only on the energies to the gas."], "reacting_bonds": {"mechanism_searched": "The adatom binds one more F, which may also stay bound to the terrace. The path ends at the adsorbed ReF₃, if that has a minimum, and the desorption is then given only as an energy.", "bonds_to_form": ["Re65–F68"], "bonds_free_to_break_or_stay": ["Re52–F68", "Re64–F68"]}, "outcome": "One saddle was found on the path. The step's largest rise is from the surface before the step to the products apart. The barrier counts from before a move of 2.8 Å to the path's start, whose own saddle wasn't located. At the path's end the new ligand is on 1 terrace atom.", "values": [{"quantity": "barrier", "definition": "The energy of the saddle less that of the surface before the step. The path itself starts 0.16 eV above the latter, and no saddle between those two was converged.", "eV": {"r²SCAN+rVV10": 0.83, "rev-vdW-DF2": 0.68, "RPBE": 0.57}, "agreement": "The slab's 2 methods with dispersion span 0.15 eV, or 18% of r²SCAN+rVV10's value.", "zero_point_term_to_add_eV": {"r²SCAN+rVV10": -0.02}}, {"quantity": "reverse barrier", "definition": "The energy of the saddle less that of the path's end.", "eV": {"r²SCAN+rVV10": 0.62, "rev-vdW-DF2": 0.57, "RPBE": 0.46}, "agreement": "The slab's 2 methods with dispersion span 0.05 eV, or 8% of r²SCAN+rVV10's value.", "zero_point_term_to_add_eV": {"r²SCAN+rVV10": -0.03}}, {"quantity": "largest rise", "definition": "Each method's own largest rise from one state to a later one, between the reactants and the products, among the states that it calculated. In r²SCAN+rVV10 it's from the surface before the step to the products apart.", "eV": {"r²SCAN+rVV10": 5.33, "rev-vdW-DF2": 5.01, "RPBE": 3.78}, "agreement": "The slab's 2 methods with dispersion span 0.32 eV, or 6% of r²SCAN+rVV10's value.", "zero_point_term_to_add_eV": {"r²SCAN+rVV10": -0.02}}, {"quantity": "reaction energy", "definition": "The energy of the products apart less that of the surface before the step. It's negative where the step releases energy. The surface after was relaxed from this path's end, and may not be in its lowest form.", "eV": {"r²SCAN+rVV10": 5.33, "rev-vdW-DF2": 5.01, "RPBE": 3.78}, "agreement": "The slab's 2 methods with dispersion agree on the sign, and span 0.32 eV, or 6% of r²SCAN+rVV10's value. RPBE, without dispersion, has the same sign as r²SCAN+rVV10.", "zero_point_term_to_add_eV": {"r²SCAN+rVV10": -0.02}}, {"quantity": "reaction energy before anything leaves", "definition": "The energy of the path's end less that of the surface before the step. The path's end may not be the adsorbed product's lowest form.", "eV": {"r²SCAN+rVV10": 0.2, "rev-vdW-DF2": 0.11, "RPBE": 0.11}, "agreement": "The slab's 2 methods with dispersion agree on the sign, and span 0.09 eV, or 45% of r²SCAN+rVV10's value. RPBE, without dispersion, has the same sign as r²SCAN+rVV10.", "zero_point_term_to_add_eV": {"r²SCAN+rVV10": 0.01}}, {"quantity": "desorption energy of what leaves", "definition": "The energy of the products apart less that of the path's end. It includes the surface's relaxation afterwards, and no barrier to it was searched for. The path's end may not be the adsorbed product's lowest form.", "eV": {"r²SCAN+rVV10": 5.13, "rev-vdW-DF2": 4.89, "RPBE": 3.67}, "agreement": "The slab's 2 methods with dispersion agree on the sign, and span 0.24 eV, or 5% of r²SCAN+rVV10's value. RPBE, without dispersion, has the same sign as r²SCAN+rVV10.", "zero_point_term_to_add_eV": {"r²SCAN+rVV10": -0.03}}], "rate_constants": {"about": "log₁₀ of rates in s⁻¹ over one saddle at one site, by harmonic transition-state theory. Each takes its method's energies, and r²SCAN+rVV10's quantum vibrations of the atoms that the zero-point terms cover, with those under 50 cm⁻¹ raised to that. The spread is that of the methods with dispersion. It isn't the whole error, since tunnelling, other paths, anharmonic motion and the other atoms' entropy are left out. None is given where a barrier is too low for the theory, or from a molecule that the method binds by under 3kT. They haven't been checked against measurements, and aren't rates of growth or etching.", "tables": [{"of": "From the surface before the step over the saddle. The products lie above this saddle, so the whole step can be far slower.", "rates": [{"celsius": 25, "log10_per_second": {"r²SCAN+rVV10": -0.6, "rev-vdW-DF2": 1.8, "RPBE": 3.8}, "spread_in_decades": 2.4}, {"celsius": 250, "log10_per_second": {"r²SCAN+rVV10": 5.4, "rev-vdW-DF2": 6.8, "RPBE": 7.9}, "spread_in_decades": 1.4}, {"celsius": 600, "log10_per_second": {"r²SCAN+rVV10": 8.6, "rev-vdW-DF2": 9.5, "RPBE": 10.1}, "spread_in_decades": 0.9}]}, {"of": "Backwards from the path's end over the saddle.", "rates": [{"celsius": 25, "log10_per_second": {"r²SCAN+rVV10": 3.0, "rev-vdW-DF2": 3.9, "RPBE": 5.8}, "spread_in_decades": 0.9}, {"celsius": 250, "log10_per_second": {"r²SCAN+rVV10": 7.6, "rev-vdW-DF2": 8.1, "RPBE": 9.1}, "spread_in_decades": 0.5}, {"celsius": 600, "log10_per_second": {"r²SCAN+rVV10": 10.0, "rev-vdW-DF2": 10.3, "RPBE": 10.9}, "spread_in_decades": 0.3}]}]}, "notes": ["A separate search found no form of the adsorbed product that lies more than 0.05 eV below the path's end in r²SCAN+rVV10."], "states": {"about": "All of these are r²SCAN+rVV10's, unless a key names another method. An atom's number is its place in the cell, and a bonded neighbour is any atom within about 1.3 times the sum of the covalent radii, which at a saddle can be a mere contact. Energies count from the surface before the step, with any arriving gas far away. An imaginary wavenumber is from DFT's curvature along a direction that the optimiser's model gave, so its size is a lower limit. Atoms' moments are Hirshfeld's. Where a molecule has no bound empty level, its LUMO is a state of its box. A d band's centre is taken from 10 eV below the Fermi level to 5 eV above. The dipole is the whole cell's, and is positive where its positive end is on top.", "in_order": [{"state": "the surface before the step", "is": "a minimum", "energy_eV": 0.0, "lengths_Å": {"Re65–F68": 5.29, "Re52–F68": 4.46, "Re64–F68": 2.22}, "bonded_neighbours_Å": {"Re52": "9 Re at 2.62 to 2.76", "Re64": "F68 2.22, 9 Re at 2.62 to 2.87", "Re65": "F66 1.86, F67 1.92, Re58 2.38, Re54 2.38, Re59 2.92", "F68": "Re60 2.22, Re64 2.22, Re61 2.22"}, "bader_charges_e": {"Re52": -0.05, "Re64": 0.12, "Re65": 0.87, "F68": -0.7}, "work_function_eV": 5.12, "d_band_centres_from_the_fermi_level_eV": {"Re52": -0.68, "Re64": -0.77, "Re65": -1.08}, "dipole_e_Å": 0.1}, {"state": "the path's start", "is": "a minimum", "energy_eV": 0.16, "lengths_Å": {"Re65–F68": 4.34, "Re52–F68": 2.2, "Re64–F68": 2.2}, "other_bonds_since_the_reactants": "Re49–F68, Re50–Re65, Re55–Re65 and Re55–F67 formed, and Re58–Re65, Re59–Re65, Re59–F67, Re60–F68 and Re61–F68 parted"}, {"state": "the saddle", "is": "a saddle", "energy_eV": 0.83, "lengths_Å": {"Re65–F68": 2.82, "Re52–F68": 3.41, "Re64–F68": 3.4}, "angles_deg": {"Re52–F68–Re65": 131, "Re64–F68–Re65": 131}, "imaginary_wavenumber_per_cm": 134, "bonded_neighbours_Å": {"Re52": "9 Re at 2.61 to 2.76", "Re64": "9 Re at 2.61 to 2.76", "Re65": "F66 1.87, F67 1.91, Re54 2.39, Re50 2.40, Re55 2.86", "F68": "Re49 1.96"}, "bader_charges_e": {"Re52": -0.04, "Re64": -0.04, "Re65": 1.0, "F68": -0.67}, "work_function_eV": 5.62, "dipole_e_Å": -0.19, "other_bonds_since_the_reactants": "Re49–F68, Re50–Re65, Re55–Re65 and Re55–F67 formed, and Re58–Re65, Re59–Re65, Re59–F67, Re60–F68 and Re61–F68 parted"}, {"state": "the path's end", "is": "a minimum", "energy_eV": 0.2, "lengths_Å": {"Re65–F68": 1.99, "Re52–F68": 3.84, "Re64–F68": 3.84}, "bonded_neighbours_Å": {"Re52": "9 Re at 2.62 to 2.76", "Re64": "9 Re at 2.62 to 2.76", "Re65": "F66 1.89, F68 1.99, F67 2.00, Re54 2.41, Re50 2.41, Re49 3.00, Re55 3.03", "F68": "Re65 1.99, Re49 2.20"}, "bader_charges_e": {"Re52": -0.06, "Re64": -0.05, "Re65": 1.17, "F68": -0.68}, "work_function_eV": 5.81, "dipole_e_Å": -0.3, "other_bonds_since_the_reactants": "Re49–Re65, Re49–F68, Re50–Re65, Re55–Re65 and Re55–F67 formed, and Re58–Re65, Re59–Re65, Re59–F67, Re60–F68 and Re61–F68 parted"}, {"state": "the surface after the step", "is": "a minimum", "bonded_neighbours_Å": {"Re52": "9 Re at 2.63 to 2.75", "Re64": "9 Re at 2.63 to 2.75"}, "bader_charges_e": {"Re52": -0.08, "Re64": -0.08}, "work_function_eV": 5.12, "dipole_e_Å": 0.11}, {"state": "the leaving gas", "is": "a molecule of ReF₃", "lengths_Å": {"Re65–F68": 1.81}, "bonded_neighbours_Å": {"Re65": "F68 1.81, F67 1.81, F66 1.81", "F68": "Re65 1.81"}, "bader_charges_e": {"Re65": 1.76, "F68": -0.59}, "moments_muB": {"molecule": 2.0, "Re65": 1.72}, "homo_lumo_gap_eV": {"r²SCAN+rVV10": 2.02}}]}, "structures": {"about": "Positions in Å of the reacting groups and the atoms that hold them, with the vacuum along +z. The minima and saddles are r²SCAN+rVV10's. The slab is periodic in its plane, so two bonded atoms may be printed a cell apart.", "the path's start": "Re49 1.38 0.88 12.60; Re50 -0.06 3.16 12.78; Re52 2.81 -1.61 12.64; Re54 2.81 3.15 12.78; Re55 1.38 5.62 12.64; Re64 -0.06 -1.61 12.64; Re65 1.38 3.52 14.64; F66 1.38 2.11 15.86; F67 1.38 5.41 14.99; F68 1.38 -0.78 14.10", "the saddle": "Re49 1.38 0.77 12.74; Re50 -0.10 3.18 12.74; Re52 2.75 -1.60 12.59; Re54 2.85 3.18 12.74; Re55 1.38 5.60 12.65; Re64 0.00 -1.60 12.59; Re65 1.38 3.51 14.60; F66 1.38 2.72 16.29; F67 1.38 5.39 14.98; F68 1.37 0.70 14.69", "the path's end": "Re49 1.38 0.80 12.71; Re50 -0.16 3.18 12.70; Re52 2.75 -1.58 12.60; Re54 2.91 3.18 12.70; Re55 1.38 5.53 12.68; Re64 0.00 -1.58 12.60; Re65 1.38 3.16 14.56; F66 1.38 3.20 16.44; F67 1.38 5.13 14.83; F68 1.38 1.19 14.87"}, "run_times": ["search for an adatom's site with the learned potential PET-MAD and D3(BJ), 2 runs (68 atoms): 603 to 699 s each on 16 vCPUs (AMD EPYC).", "r²SCAN+rVV10 relaxation, with the learned potential PET-MAD choosing the steps, 8 runs (64 to 68 atoms): 145 to 1,138 s each on 16 vCPUs (AMD EPYC, AMD EPYC 9755, Intel Xeon).", "r²SCAN+rVV10 single point, with a search for lower electronic states, 11 runs (64 to 68 atoms): 461 to 2,502 s each on 16 vCPUs (AMD EPYC, AMD EPYC 9755, Intel Xeon).", "r²SCAN+rVV10 relaxations of a molecule in the DFT code, from several shapes and spins (4 atoms): 2,549 s on 8 vCPUs (Intel Xeon).", "search for the step's paths with the learned potential PET-MAD and D3(BJ) (68 atoms): 430 s on 16 vCPUs (Intel Xeon).", "starts for a second search with the learned potential PET-MAD and D3(BJ) (68 atoms): 253 s on 8 vCPUs (AMD EPYC).", "searches for saddles and their ends with a learned potential, and not DFT, 6 runs (68 atoms): 15 to 108 s each on one shared H100.", "single points on a second search's paths with the learned potential PET-MAD and D3(BJ) (68 atoms): 33 s on 4 vCPUs (AMD EPYC).", "r²SCAN+rVV10 search for saddles and their ends in the DFT code, with the learned potential PET-MAD choosing the steps (68 atoms): 1,227 s on 16 vCPUs (AMD EPYC).", "r²SCAN+rVV10 relaxation of a molecule in the DFT code, with the learned potential PET-MAD choosing the steps, 2 runs (4 atoms): 235 to 261 s each on 8 vCPUs (Intel Xeon).", "r²SCAN+rVV10 single point of a molecule in the DFT code, with a search for lower electronic states, 2 runs (4 atoms): 76 to 82 s each on 8 vCPUs (Intel Xeon).", "rev-vdW-DF2 single point of a molecule in the DFT code, with a search for lower electronic states (4 atoms): 95 s on 8 vCPUs (Intel Xeon).", "RPBE single point of a molecule in the DFT code, with a search for lower electronic states (4 atoms): 48 s on 8 vCPUs (Intel Xeon).", "rev-vdW-DF2 single point, with a search for lower electronic states, 2 runs (68 atoms): 346 to 572 s each on 16 vCPUs (AMD EPYC, AMD EPYC 9755).", "RPBE single point, with a search for lower electronic states, 2 runs (68 atoms): 501 to 659 s each on 16 vCPUs (Intel Xeon, Intel Xeon Platinum 8488C).", "rev-vdW-DF2 single points on 3 structures in the DFT code, with a search for lower electronic states (68 atoms): 841 s on 16 vCPUs (AMD EPYC).", "RPBE single points on 3 structures in the DFT code, with a search for lower electronic states (68 atoms): 1,121 s on 16 vCPUs (Intel Xeon).", "r²SCAN+rVV10 force constants by finite differences in the DFT code, 4 runs (64 to 68 atoms): 1,309 to 4,724 s each on 16 vCPUs (AMD EPYC 9755, Intel Xeon).", "r²SCAN+rVV10 force constants by finite differences in the DFT code (4 atoms): 616 s on 8 vCPUs (Intel Xeon).", "relaxations with a learned potential, and not DFT (68 atoms): 1 s on one shared H100.", "r²SCAN+rVV10 rough relaxation of a proposed saddle across its mode in the DFT code, with the learned potential PET-MAD choosing the steps, 4 runs (68 atoms): 236 to 258 s each on 16 vCPUs (AMD EPYC 9755, Intel Xeon 6975P-C).", "r²SCAN+rVV10 rough relaxation of a proposed minimum in the DFT code, with the learned potential PET-MAD choosing the steps, 2 runs (68 atoms): 242 to 305 s each on 16 vCPUs (AMD EPYC 9755)."]}